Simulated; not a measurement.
{"formula": "Y4N3S", "space_group": "P6_3/mmc", "property": "Bader charges", "method": {"name": "r²SCAN, with Bader's analysis of the density", "program": "our DFT code", "known_error": "In our tests on over 100 crystals, our DFT code's and VASP's mean charges of an element differed by 0.01 e in the median, and by about 0.3 e at most, in perchlorates, where our DFT code's match a calculation with all the electrons."}, "notes": ["A Bader charge is not an oxidation state: in a salt it's usually smaller, and in an alloy it also counts how the atoms share the space.", "Our own script averages the atoms' charges, and gives any maximum of the density on a bond between two like atoms of a non-metal or metalloid to those atoms.", "Electrons between the atoms, as in an electride, count as an atom's unless the density has a maximum there."], "caution": "The crystal's structure or ground state is in some doubt; see the notes after the results.", "structure": {"cell": {"a": 3.538, "c": 23.94}, "sites": [["Y", "4e", 0, 0, 0.1701], ["Y", "4f", "1/3", "2/3", 0.0564], ["N", "2a", 0, 0, 0], ["N", "4f", "1/3", "2/3", 0.6203], ["S", "2c", "1/3", "2/3", 0.25]], "relaxed_in": "r²SCAN", "starting_structure": "a calculated one from the Open Quantum Materials Database"}, "values": {"mean_charges_e": {"Y": 1.87, "N": -2.01, "S": -1.46}, "mean_basin_volumes_Å3": {"Y": 13.7, "N": 16.7, "S": 24.9}}, "ground_state": {"method": "r²SCAN", "program": "our DFT code", "energy_above_hull_meV_per_atom": 7, "magnetic_order": "none"}, "notes_on_the_results": {"notes": ["The remaining notes are on the crystal's structure and ground state.", "Another structure of this formula, one from Alexandria in space group R-3m, lies 6 meV per atom below the crystal."]}, "run_times": {"this_property": ["Our DFT code, r²SCAN single point with Bader charges (16 atoms, 588 k-points): 9 s on 16 vCPUs (AMD EPYC)."]}}